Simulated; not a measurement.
{"formula": "Na3LiP2O7", "space_group": "C222_1", "property": "effective masses", "method": {"name": "r²SCAN without spin–orbit coupling or phonons, as the bare bands' conductivity masses, averaged over each edge's carriers at 300 K", "program": "The DFT code and BoltzTraP2 26.3.1", "known_error": "We have no test on bands as narrow as its holes', whose masses depend strongly on the functional, and whose real carriers often hop as small polarons, while in our tests the electrons' masses of 12 semiconductors were 8% off HSE06's."}, "notes": ["A carrier's mass is the harmonic mean over directions.", "The distance to the next band is the least at one k-point, among the states within 0.1 eV of the edge.", "A density-of-states mass gives the effective density of states at 300 K, and can lie under the conductivity mass where a band isn't parabolic.", "Coordinates of k are in the reciprocal axes of the conventional cell.", "The remaining notes are on the crystal's structure and ground state.", "The gap in r²SCAN is typically 20 to 30% too narrow, by our tests."], "structure": {"cell": {"a": 5.485, "b": 9.108, "c": 12.2}, "sites": [["Na", "4a", 0.1544, 0, 0], ["Na", "8c", 0.1271, 0.3268, 0.8802], ["Li", "4b", 0, 0.0399, 0.25], ["P", "8c", 0.1419, 0.3326, 0.1481], ["O", "4b", 0, 0.4097, 0.25], ["O", "8c", 0.0429, 0.3254, 0.4442], ["O", "8c", 0.147, 0.0621, 0.6276], ["O", "8c", 0.227, 0.1821, 0.1871]], "relaxed_in": "r²SCAN", "starting_structure": "a calculated one from the Materials Project"}, "values": {"electron_mass_mₑ": 0.52, "electron_masses_by_direction_mₑ": {"along c": 0.5, "along a": 0.51, "along b": 0.56}, "electron_density_of_states_mass_mₑ": 0.52, "effective_density_of_conduction_states_at_300_K_per_cm3": 9.4e+18, "conduction_bottom_at": "Γ", "distance_to_the_next_conduction_band_eV": 0.98, "hole_mass_mₑ": 10, "hole_masses_by_direction_mₑ": {"along c": 7.1, "along a": 11, "along b": 16}, "hole_density_of_states_mass_mₑ": 8.0, "effective_density_of_valence_states_at_300_K_per_cm3": 5.7e+20, "valence_top_at": "zone-boundary point k = (0, 1, 0)", "distance_to_the_next_valence_band_eV": 0.0}, "ground_state": {"method": "r²SCAN", "program": "dft", "energy_above_hull_meV_per_atom": 0, "magnetic_order": "none"}, "run_times": {"this_property": ["r²SCAN single point with band energies, 6 runs (26 atoms, 30 k-points): from 10 s (bands at 26 k-points) to 66 s (bands at 320 k-points) on 16 vCPUs (AMD EPYC), summing to 3.6 min.", "BoltzTraP2, band interpolation and Boltzmann transport (26 atoms, 8 bands, 373 irreducible k-points): 16 s on 4 vCPUs (AMD EPYC).", "Together these used 58 vCPU-minutes."]}}